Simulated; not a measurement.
{"formula": "IrCuZn", "space_group": "P3m1", "property": "Bader charges", "method": {"name": "r²SCAN, with Bader's analysis of the density", "program": "our DFT code", "known_error": "In our tests on over 100 crystals, our DFT code's and VASP's mean charges of an element differed by 0.01 e in the median, and by about 0.3 e at most, in perchlorates, where our DFT code's match a calculation with all the electrons."}, "notes": ["A Bader charge is not an oxidation state: in a salt it's usually smaller, and in an alloy it also counts how the atoms share the space.", "Our own script averages the atoms' charges, and gives any maximum of the density on a bond between two like atoms of a non-metal or metalloid to those atoms.", "Electrons between the atoms, as in an electride, count as an atom's unless the density has a maximum there.", "The values leave out spin–orbit coupling."], "structure": {"cell": {"a": 2.704, "c": 6.258}, "sites": [["Ir", "1a", 0, 0, 0], ["Cu", "1b", "1/3", "2/3", 0.3408], ["Zn", "1c", "2/3", "1/3", 0.662]], "relaxed_in": "r²SCAN", "starting_structure": "a calculated one from the Alexandria database"}, "values": {"mean_charges_e": {"Ir": -0.43, "Cu": 0.09, "Zn": 0.34}, "mean_basin_volumes_Å3": {"Ir": 16.3, "Cu": 11.8, "Zn": 11.5}}, "ground_state": {"method": "r²SCAN", "program": "our DFT code", "energy_above_hull_meV_per_atom": 104, "magnetic_order": "none"}, "run_times": {"this_property": ["Our DFT code, r²SCAN single point with Bader charges (3 atoms, 6,336 k-points): 34 s on 4 vCPUs (Intel Xeon)."]}}